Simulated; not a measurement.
{"formula": "Mn6Co5Ir", "space_group": "Immm", "property": "orbital make-up of the electronic states", "method": {"name": "r²SCAN, with Löwdin's projections of the states", "program": "our DFT code", "known_error": "In our tests on 61 crystals, our DFT code and VASP agreed within 0.05 eV on a centre and 1 point on a share nine times in ten, but another choice of orbitals often changes a share by 10 to 60% of itself, and typically moves a centre by 0.1 eV, or by 0.3 for an early metal's d and 0.7 for a metal's p."}, "notes": ["Our DFT code projects the states on free atoms' orbitals, made orthogonal by Löwdin's method, and our own script averages over energy, so counts and shares are approximate.", "A shell's centre is the mean energy of the middle 80% of its filled states, over all its element's atoms, and its marks are the means around their 10% and 90% points. Its count includes its share of the bonds, so a formally empty shell has one too.", "Energies are from the Fermi level, and states are counted down to −12 eV. A shell may have gaps between its marks, so its centre is a mean and needn't be a level. Weight in a distant band can pull a mark far out, and the centre too.", "Densities of states are of both spins, and are converged to about 5%, except beside narrow peaks and in dips. Those at the Fermi level are averaged over about 0.1 eV, so beside a steep edge they take in its tail.", "The rest of the states lies in shells that aren't named, such as most elements' outer s, or in no orbital, as between the atoms. Most metals' empty p shells aren't projected on, so their neighbours' counts and shares take in part of that weight.", "These states are calculated without spin–orbit coupling, which would split Ir 5d.", "The remaining notes are on the crystal's structure and ground state.", "r²SCAN puts the magnetic metals Cr, Fe and Co too low in energy beside many of their compounds, so one that has been made can seem unstable, most of all where that element is among its competing phases.", "r²SCAN can give a metal moments that are too large, or that the real one lacks, and can choose the wrong order.", "r²SCAN's large moments on Mn made several metals' volumes over 5% too large in our tests."], "structure": {"cell": {"a": 4.073, "b": 5.76, "c": 12.207}, "sites": [["Mn", "4g", 0, 0.2391, 0], ["Mn", "8l", 0, 0.255, 0.3295], ["Co", "2b", 0, 0.5, 0.5], ["Co", "4i", 0, 0, 0.1673], ["Co", "4j", 0.5, 0, 0.3349], ["Ir", "2c", 0.5, 0.5, 0]], "relaxed_in": "r²SCAN", "starting_structure": "a calculated one from the Alexandria database"}, "values": {"filled_shells": {"Mn 3d": {"electrons_per_atom": 5.7, "centre_eV": -2.16, "lower_mark_eV": -4.3, "upper_mark_eV": -0.6}, "Co 3d": {"electrons_per_atom": 7.9, "centre_eV": -1.78, "lower_mark_eV": -3.8, "upper_mark_eV": -0.6}, "Ir 5d": {"electrons_per_atom": 8.0, "centre_eV": -3.4, "lower_mark_eV": -5.1, "upper_mark_eV": -0.7}}, "states_at_the_fermi_level_per_eV_per_atom": 0.71, "mean_states_per_eV_per_atom_in_ranges_from_the_fermi_level": {"−1.5 to 0 eV": 2.07, "−0.3 to 0 eV": 0.85, "0 to 0.3 eV": 0.61, "0 to 1.5 eV": 0.32}, "shares_at_the_fermi_level_percent": {"Mn 3d": 41, "Co 3d": 38, "Ir 5d": 8, "the rest": 13}, "states_at_the_fermi_level_per_eV_per_atom_of_its_element": {"Mn 3d": 0.59, "Co 3d": 0.64, "Ir 5d": 0.68}}, "ground_state": {"method": "r²SCAN", "program": "our DFT code", "energy_above_hull_meV_per_atom": 64, "magnetic_order": "ferromagnetic"}, "notes_on_the_results": {"notes": ["Within 1.5 eV of the Fermi level the density of states, per eV and atom and averaged over about 0.1 eV, is highest (3.19) at −1.05 eV. It stays above half of that from −1.78 to −0.58 eV, which reaches beyond those 1.5 eV. Within 1.5 eV of the Fermi level it is lowest (0.21) at +1.05 eV."]}, "run_times": {"this_property": ["Our DFT code, r²SCAN single point with density of states (12 atoms, 9×9×9 k-mesh, 17×17×17 k-mesh for the density of states, spin-polarised): 3.6 min on 16 vCPUs (Intel Xeon)."]}}